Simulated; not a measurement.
{"formula": "InP", "space_group": "F-43m", "property": "point defect", "of": {"defect": "Li on In's site"}, "method": {"name": "HSE06 supercell at one k-point, with the atoms relaxed from where r²SCAN+rVV10 left them after a search in PBEsol, and corrected for its size, with r²SCAN+rVV10's changes of energy in a larger supercell of 128 atoms", "program": "VASP 6.6.1, with our DFT code for the band gap and the permittivities, our DFT code for the step to the valence-band top, and pydefect 0.10.1 for the correction", "known_error": "This sort of defect wasn't checked systematically, but donors' levels deeper than 0.1 eV were 0.3 eV from measured ones on average, and anion vacancies' 0.5 eV; those tests had no larger supercell and no relaxation in the hybrid. This method failed a later check on impurities of many sorts, though it would have passed without the cases in Ge. It missed 11 of 52 measured levels, and we allowed at most a fifth. With each missed one put at a band edge, it was off by 17% of the gap on average, and a guess of mid-gap by 24%. That leaves out 54 more, which it hadn't settled or hadn't been run for. Of the 33 in hosts other than Ge it missed 2, and was off by 9%, against that guess's 24%. Any check of this hybrid's levels against measurement, here or in the notes, used r²SCAN's step from the supercell's highest filled level to the valence-band top. None was repeated with the hybrid's own step, which is used here. That step is calculated in our DFT code, and is taken to be the same in VASP."}, "notes": ["Charges from 0 to −2 were calculated, in a supercell of 54 atoms whose images lie 12.5 Å apart. There, at one mean-value k-point, away from Γ, VASP relaxed ten defect structures with PBEsol, and then, with r²SCAN+rVV10, the best at each charge that the defect held. A relaxation stops, often at its first step in the second functional, once it is predicted to gain under 4 meV more in the first or 8 meV in the second, and that gain is counted. One that runs out of steps may have up to 50 meV left. The size correction (after Kumagai and Oba) uses a static permittivity of 12.5.", "Only the nearest neighbours are listed, so longer bonds may be left out."], "caution": "Some of these results are doubtful; see the notes after them.", "values": {"host_band_gap_eV": 1.42, "stable_charges": [0, -1, -2], "further_charges_may_be_stable": true, "transition_levels": [{"charges": "0/-1", "above_valence_band_eV": null, "below_conduction_band_eV": null}, {"charges": "-1/-2", "above_valence_band_eV": null, "below_conduction_band_eV": null}]}, "structure": {"cell": {"a": 5.886}, "sites": [["In", "4a", 0, 0, 0], ["P", "4c", 0.25, 0.25, 0.25]], "relaxed_in": "r²SCAN+rVV10", "starting_structure": "a measured one from the Crystallography Open Database"}, "ground_state": {"method": "r²SCAN+rVV10", "program": "our DFT code", "energy_above_hull_meV_per_atom": 0, "magnetic_order": "none"}, "notes_on_the_results": {"notes": ["VASP then relaxed the perfect cell and three of the defect's structures in HSE06, on the same lattice but without dispersion forces. The perfect cell's atoms hardly moved. The valence-band top is the perfect cell's highest level, moved by HSE06's own step from its k-point to the true top, and the gap of 1.4 eV is HSE06's by our DFT code. The step from the perfect cell's highest filled level to the valence-band top is 0.14 eV, by two HSE06 runs in our DFT code on r²SCAN+rVV10's structures: the perfect supercell at its one k-point, and the crystal's own cell on a k-mesh. Having only one k-point shifts that level, usually downwards through the exact exchange, and counting the step from it cancels that error.", "A carrier is widely spread in the hybrid. In so small a cell its exchange with itself and the size correction then make its level too deep, so that isn't settled. In our tests such acceptors came out 0.15 to 0.35 eV deeper than measured.", "With r²SCAN+rVV10, VASP also relaxed the states that are stable or nearly so in a larger supercell, of 128 atoms whose images lie 16.6 Å apart, and corrected them likewise. That changed their energies by +0.17 eV at 0 and 0.00 eV at −2. HSE06 wasn't run in that cell, and its energies at those charges are given the same changes.", "As the Fermi level rises through the gap, the defect's charge goes from 0 to −1, then −2. (0/−1) isn't settled: at a charge of 0, a further hole may well be held like the one before it, but this method can't show by how much. (−1/−2) isn't settled, and came out 0.46 eV above the valence-band top and 0.96 eV below the conduction-band bottom. It isn't known whether the defect can turn positive.", "Counting from the valence-band top, the study from r²SCAN+rVV10's energies, in the same gap, has (0/−1) shallow, about 0.045 eV from the valence-band top by a hydrogen-like model; (−1/−2) shallow, about 0.18 eV from the valence-band top by a hydrogen-like model.", "At a charge of −2, it has 4 P at 2.42 Å, where In had 4 P at 2.55 Å. At a charge of −1, with one unpaired electron and 42% of the atoms' spin on three P, it has 4 P at 2.42 to 2.47 Å, where In had 4 P at 2.55 Å.", "At a charge of 0 it can rearrange, but the best such structure that was found misses being stable by 0.40 eV where it comes nearest: it has 4 P at 2.32 to 2.73 Å, where In had 4 P at 2.55 Å, and lies 0.7 Å off the site, and one P atom has moved 1.3 Å towards the defect's site, and two P have formed a bond of 2.27 Å.", "The defect's own relaxation in HSE06 gained 0.01 eV at 0, 0.06 eV at −1 and 0.01 eV at −2. At a charge of −1 a carrier has a wide orbital, which in so small a cell gains up to 0.10 eV too much by exchange with itself, so it may be bound that much less.", "The following capture's numbers are only for information, and aren't settled, since its level isn't. At a charge of −1 the defect can capture an electron from the conduction-band bottom, which frees 0.96 eV. The atoms then move, by 1.2 amu^½ Å in mass-weighted distance, and give 0.09 eV to phonons, so the emission peaks at 0.87 eV. Of that relaxation, 0.04 eV is the correction for the cell's size, mostly for the ions' polarisation beyond it. The motion and its forces are only those within the cell. They relax too little within the cell for the phonons' energy to be told from noise, but by a classical estimate the band is 0.16 eV wide at half its height at 300 K. As it came, that energy is 30 meV, for a Huang–Rhys factor of 3.0, which is only for information. The two states' parabolas cross 2.1 eV up, which is the classical barrier to capture without light. Any error in HSE06's gap passes into these energies.", "These further numbers aren't settled. By HSE06's own states, at 0, −1 and −2, (0/−1) lies 0.36 eV inside the valence band. The energy of so spread a hole depends on the cell. At its one k-point, the perfect crystal's highest filled level lies 0.14 eV below the valence-band top, and the hole gains up to 0.10 eV by exchange with itself.", "The functionals r²SCAN+rVV10, HSE06 and DD-RSH-CAM agree that this defect can turn negative (an acceptor level), and that it is stable at a charge of 0, −1 and −2. A level counts here however deep it is, and needn't dope the crystal. Further charges may be stable in each. No level has a value in two of them. These results aren't independent: each hybrid starts from r²SCAN+rVV10's structures and spins and tries no other charge, and r²SCAN+rVV10 takes HSE06's band edges. In this comparison HSE06's valence-band top rests on its own step from the supercell's k-point, and DD-RSH-CAM's on r²SCAN's, which can by itself part their levels.", "The remaining notes are on the crystal's structure and ground state.", "At its size, the gap in r²SCAN+rVV10 is typically 20 to 40% too narrow, by our tests, and can be under half the real one."]}, "run_times": {"this_property": ["Our DFT code, r²SCAN single point, 2 runs (2 atoms): 2 s (6×6×6 k-mesh) and 3 s (9×9×9 k-mesh) on 4 vCPUs (Intel Xeon).", "Our DFT code, r²SCAN single point with band energies, 3 runs (2 atoms): from 4 s (7×7×7 k-mesh, bands at 4 k-points) to 7 s (6×6×6 k-mesh, bands at 45 k-points) on 4 vCPUs, summing to 17 s.", "Our DFT code, HSE06 single point with band energies (2 atoms, 7×7×7 k-mesh, bands at 2 k-points): 11 s on 16 vCPUs (AMD EPYC).", "Our DFT code, r²SCAN DFPT Γ-point phonons, permittivity and Born charges with their ground state (2 atoms, 432 k-points, 2,000-point k-mesh for the density and further k-points of its own for the field's response): 14 s on 4 vCPUs (AMD EPYC).", "pydefect, finite-size charge corrections, 13 runs: 2 to 3 s each on 4 vCPUs, summing to 29 s.", "Our DFT code, HSE06 single point of the perfect supercell for the step to the valence-band top (54 atoms, 1 k-point): 23 s on 16 vCPUs (Intel Xeon).", "Our DFT code, HSE06 single point with band edges for the step to the valence-band top (2 atoms, 576 k-points): 11 s on 16 vCPUs (Intel Xeon).", "Its runs, timed or not, include those on the perfect crystal, and the semilocal search for the defect's structures."]}}